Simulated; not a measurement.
{"formula": "CsBeCrS3", "space_group": "Cmcm", "property": "relaxed structure and formation energy", "method": {"name": "r²SCAN", "program": "dft", "known_error": "On compounds other than oxides and halides in our tests, it missed measured formation enthalpies by 0.06 eV per atom and volumes by 1.6% on average. Its competing phases and elements may have used any of our builds. Put on one zero, their energies agreed within 0.13 meV per atom in nine of ten, but about one magnetic run in fifty ended in another state."}, "notes": ["A learned potential took the relaxation's first steps, and DFT finished it. No distortion of lower symmetry was looked for, except any that an order of spins or orbitals brings, so the crystal may be unstable against one.", "The hull is built from a list of measured and predicted phases of these elements, in the same method. Most of those were relaxed by a learned potential and then loosely by DFT, which in a few left the potential's cell as it was.", "In our tests the cohesive energies of 22 transition metals missed by 0.4 eV per atom on average, and a compound carries its elements' errors in proportion.", "A label such as S1 counts that element's sites, in the structure's order.", "Our list of phases has no other structure of this formula, so none was compared.", "r²SCAN can choose the wrong magnetic order, or give one to a crystal that really has none."], "caution": "Some of these results are doubtful; see the notes after them.", "structure": {"cell": {"a": 3.611, "b": 15.368, "c": 9.458}, "sites": [["Cs", "4c", 0, 0.2594, 0.25], ["Be", "4c", 0, 0.5333, 0.25], ["Cr", "4a", 0, 0, 0], ["S", "4c", 0, 0.9531, 0.25], ["S", "8f", 0, 0.3997, 0.5593]], "relaxed_in": "r²SCAN", "before_relaxation": {"source": "a calculated one from the Open Quantum Materials Database", "space_group": "Cmcm", "cell": {"a": 3.622, "b": 15.395, "c": 9.411}, "sites": [["Cs", "4c", 0, 0.257, 0.25], ["Be", "4c", 0, 0.5311, 0.25], ["Cr", "4a", 0, 0, 0], ["S", "4c", 0, 0.9514, 0.25], ["S", "8f", 0, 0.4008, 0.5591]]}}, "values": {"formation_energy_eV_per_atom": -1.244, "energy_above_hull_meV_per_atom": 0, "cohesive_energy_eV_per_atom": 4.05, "band_gap_eV": 1.68, "gap_is_direct": false, "least_direct_gap_eV": 1.75, "density_g_per_cm3": 3.67, "volume_Å3_per_atom": 21.87, "magnetic_order": "antiferromagnetic", "kind_of_order_is_decided_in_this_method": true, "net_moment_μB_per_formula_unit": 0.0, "dimensions_of_bonding": 3, "is_polar": false, "nearest_neighbours_Å": {"Be–S": 2.08, "Cr–S": 2.44, "Cs–S": 3.48}, "neighbours": {"Cs": "8 S (2 at 3.48, 4 at 3.53 and 2 at 3.63 Å) and 2 Cs at 3.61 Å", "Be": "4 S (2 at 2.08 and 2 at 2.19 Å) [BeS₄ tetrahedron, angles 106 to 121°]", "Cr": "6 S (4 at 2.44 and 2 at 2.47 Å) [CrS₆ octahedron, angles 84 to 96°]", "S1": "2 Be at 2.19 Å (111° apart), 2 Cr at 2.47 Å and 2 Cs at 3.48 Å", "S2": "1 Be at 2.08 Å, 2 Cr at 2.44 Å and 3 Cs (2 at 3.53 and 1 at 3.63 Å)"}, "shortest_distances_of_other_pairs_Å": {"Be–Cr": 3.02, "Be–Be": 3.61, "Cr–Cr": 3.61, "Cs–Be": 3.92}, "lowest_mixture_of_other_formulas": [{"formula": "CsCr3S5", "space_group": "C2/m", "share_of_atoms": 0.5, "formation_energy_eV_per_atom": -1.176, "structure_is_by_analogy": true}, {"formula": "Cs2BeS2", "space_group": "P2_1/c", "share_of_atoms": 0.278, "formation_energy_eV_per_atom": -1.348, "structure_is_by_analogy": true}, {"formula": "BeS", "space_group": "F-43m", "share_of_atoms": 0.222, "formation_energy_eV_per_atom": -1.222, "structure_is_from": "the Materials Project"}], "energy_above_that_mixture_meV_per_atom": -10}, "notes_on_the_results": {"notes": ["Through its 4 S, Be shares edges with 4 Cr, and corners with 2 Be (Be–S–Be 111°). Through its 6 S, Cr shares edges with 4 Be and 2 Cr, and corners with 2 Cr (Cr–S–Cr 146°). That count leaves out Cs.", "The formation energy is relative to bcc Cs, hcp Be, antiferromagnetic bcc Cr and orthorhombic S₈.", "The relaxed crystal is itself among the listed phases, one from OQMD.", "The band gap is indirect, from Γ to the zone-boundary point k = (0.5, 0.5, 0). The least direct gap lies at Γ. Here k is in the reciprocal axes of the conventional cell.", "Without a U, the gap in r²SCAN of a compound with moments on an open d shell can be several times too narrow."]}, "run_times": {"relaxation_and_ground_state": ["The learned potential PET-OMat, first guess at the structure, which DFT may not use (12 atoms): 9 s on 4 vCPUs (AMD EPYC).", "r²SCAN single point, 11 runs: from 9 s (12 atoms, 40 k-points, light settings) to 32 s (24 atoms, 20 k-points, spin-polarised, light settings) on 4 vCPUs (Intel Xeon), summing to 3.9 min.", "r²SCAN single point, 6 runs (spin-polarised): from 4 s (24 atoms, 30 k-points, light settings) to 32 s (48 atoms, 36 k-points, light settings) on 16 vCPUs, summing to 82 s.", "r²SCAN relaxation (12 atoms, 40 k-points, spin-polarised, 6 steps): 7 s on 16 vCPUs (AMD EPYC).", "r²SCAN single point with band energies, 2 runs (12 atoms, 160 k-points, spin-polarised): 21 s (bands at 12 k-points) and 25 s (bands at 89 k-points) on 16 vCPUs (Intel Xeon).", "Together these used 52 vCPU-minutes."]}}